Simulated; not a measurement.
{"formula": "Ba5Bi3", "space_group": "P6_3/mcm", "property": "band gap", "method": {"name": "HSE06, without phonons or spin–orbit coupling", "program": "dft", "known_error": "We have no test on such magnets, and in our tests on 44 magnetic insulators of 3d metals HSE06 missed the measured gap by 0.7 eV on average."}, "notes": ["Whether the gap is direct is judged in the zone of the magnetic cell, which is twice as large as the crystal's primitive cell and folds its bands.", "Spin–orbit coupling, which is left out, may narrow or close this gap.", "In our tests on 266 insulators with bismuth, it took 0.45 eV off the gap in the median, and up to 1.7.", "HSE06 with spin–orbit coupling isn't set up here for magnets.", "The remaining notes are on the crystal's structure and ground state.", "The ground state's band edges weren't searched for again with spin–orbit coupling, so its gap with that may be too wide. The ground state's two gaps alone don't show whether spin–orbit coupling has inverted the bands.", "r²SCAN+rVV10 can choose the wrong magnetic order, or give one to a crystal that really has none."], "structure": {"cell": {"a": 10.196, "c": 7.844}, "sites": [["Ba", "4d", "1/3", "2/3", 0], ["Ba", "6g", 0.2548, 0, 0.25], ["Bi", "6g", 0.6092, 0, 0.25]], "relaxed_in": "r²SCAN+rVV10", "starting_structure": "a calculated one from the Materials Project"}, "values": {"band_gap_eV": 0.54, "gap_type": "direct", "least_direct_gap_eV": 0.54, "band_gap_with_spin_orbit_eV": null}, "ground_state": {"method": "r²SCAN+rVV10", "program": "dft", "energy_above_hull_meV_per_atom": 0, "band_gap_eV": 0.43, "band_gap_with_spin_orbit_eV": 0.26, "magnetic_order": "antiferromagnetic"}, "notes_on_the_results": {"notes": ["The remaining notes are on the crystal's structure and ground state.", "Each spin is spread over several atoms or lies between them. The spin density's absolute value adds up to 0.88 μB per formula unit, and the moments within atomic spheres, without their signs, to 0.10. The state that counts as parallel spins has a net moment of 1.00 μB per formula unit."]}, "run_times": {"this_property": ["HSE06 single point with band energies (32 atoms, 4 k-points, bands at 4 k-points, spin-polarised): 8.9 min on 32 vCPUs (Intel Xeon)."]}}